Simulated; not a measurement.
{"formula": "Rb2Pb3I8", "space_group": "C2/m", "property": "orbital make-up of the electronic states", "method": {"name": "r²SCAN+rVV10, with Löwdin's projections of the states", "program": "our DFT code", "known_error": "In our tests on 61 crystals, our DFT code and VASP agreed within 0.05 eV on a centre and 1 point on a share nine times in ten, but another choice of orbitals often changes a share by 10 to 60% of itself, and typically moves a centre by 0.1 eV, or by 0.3 for an early metal's d and 0.7 for a metal's p."}, "notes": ["Our DFT code projects the states on free atoms' orbitals, made orthogonal by Löwdin's method, and our own script averages over energy, so counts and shares are approximate.", "A shell's centre is the mean energy of the middle 80% of its filled states, over all its element's atoms, and its marks are the means around their 10% and 90% points. Its count includes its share of the bonds, so a formally empty shell has one too.", "Energies are from the valence-band top, and states are counted down to −17 eV. A shell may have gaps between its marks, so its centre is a mean and needn't be a level. Weight in a distant band can pull a mark far out, and the centre too.", "The shares of the highest filled and the lowest empty state are means over any states that are degenerate with them. Those within 0.3 eV can differ, since a flatter band nearby can outweigh that state.", "The rest of the states lies in shells that aren't named, such as most elements' outer s, or in no orbital, as between the atoms. Most metals' empty p shells aren't projected on, so their neighbours' counts and shares take in part of that weight.", "These states are calculated without spin–orbit coupling, which would split I 5p, Pb 6p and Rb 4p.", "The remaining notes are on the crystal's structure and ground state.", "Without spin–orbit coupling, the gap in r²SCAN+rVV10 of a halide of Tl or Pb is typically about 10% too narrow.", "With spin–orbit coupling a gap in r²SCAN+rVV10 is usually too narrow, so it needn't be nearer the real one than the gap without."], "structure": {"cell": {"a": 17.655, "b": 9.214, "c": 8.102, "beta": 107.27}, "sites": [["Rb", "4i", 0.2566, 0, 0.83], ["Pb", "2a", 0, 0, 0], ["Pb", "4h", 0, 0.2577, 0.5], ["I", "4i", 0.112, 0, 0.398], ["I", "4i", 0.3834, 0, 0.554], ["I", "8j", 0.107, 0.2461, 0.8988]], "relaxed_in": "r²SCAN+rVV10", "starting_structure": "a calculated one from the Alexandria database"}, "values": {"filled_shells": {"Rb 4p": {"electrons_per_atom": 6.0, "centre_eV": -9.98, "lower_mark_eV": -10.0, "upper_mark_eV": -9.9}, "Pb 6s": {"electrons_per_atom": 2.0, "centre_eV": -6.64, "lower_mark_eV": -8.4, "upper_mark_eV": -1.2}, "Pb 6p": {"electrons_per_atom": 1.6, "centre_eV": null, "lower_mark_eV": null, "upper_mark_eV": -1.5}, "I 5p": {"electrons_per_atom": 5.4, "centre_eV": -1.18, "lower_mark_eV": -2.4, "upper_mark_eV": -0.3}}, "shares_within_0.3_eV_of_the_valence_band_top_percent": {"I 5p": 86, "Pb 6s": 13, "the rest": 1}, "shares_within_0.3_eV_of_the_conduction_band_bottom_percent": {"Pb 6p": 72, "I 5p": 11, "the rest": 17}, "shares_of_the_highest_filled_state_percent": {"I 5p": 85, "Pb 6s": 14, "the rest": 1}, "shares_of_the_lowest_empty_state_percent": {"Pb 6p": 71, "I 5p": 8, "the rest": 21}}, "ground_state": {"method": "r²SCAN+rVV10", "program": "our DFT code", "energy_above_hull_meV_per_atom": 42, "magnetic_order": "none"}, "notes_on_the_results": {"notes": ["Part of Pb 6p lies far down, among the s bands, which pull its lower mark down to −11.0 eV, and can pull its centre too, which comes out at −2.96 eV, so neither is given as a value.", "The highest energy at which Rb 4p holds most of the states is −9.88 eV, and the next band begins 2.45 eV above that."]}, "run_times": {"this_property": ["Our DFT code, r²SCAN+rVV10 single point with density of states (13 atoms, 36 k-points, 7×7×7 k-mesh for the density of states): 32 s on 16 vCPUs (AMD EPYC)."]}}